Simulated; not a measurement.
{"formula": "MnIrPdAl", "space_group": "I-4m2", "property": "electric field gradients and quadrupole couplings", "method": {"name": "r²SCAN", "program": "our DFT code", "known_error": "These runs use our DFT code's usual PAW data, as the ground state did."}, "notes": ["The gradients are for atoms at rest. Vzz is the tensor's principal value of largest size. A coupling is the size of eQVzz/h, for the isotope's tabulated quadrupole moment Q (Stone, IAEA, INDC(NDS)-0833, 2021).", "Spin–orbit coupling is left out, which can move the gradients at and beside Ir. In our tests it moved some heavy elements' by next to nothing, and Bi's in Bi₂Se₃ by over half.", "The gradients are those of the magnetic state, whose order, uneven filling of the orbitals or slight distortion can give a site a gradient or an asymmetry that the structure's symmetry forbids. Where it makes a site's atoms differ, the largest is given. An NQR line leaves out the hyperfine field of that order, which would split it.", "The remaining notes are on the crystal's structure and ground state.", "r²SCAN can give a metal moments that are too large, or that the real one lacks, and can choose the wrong order."], "caution": "Some of these results are doubtful; see the notes after them.", "structure": {"cell": {"a": 4.14, "c": 6.56}, "sites": [["Mn", "2a", 0, 0, 0], ["Ir", "2c", 0, 0.5, 0.25], ["Pd", "2d", 0, 0.5, 0.75], ["Al", "2b", 0, 0, 0.5]], "relaxed_in": "r²SCAN", "starting_structure": "a calculated one from the Alexandria database"}, "values": {"sites": {"Mn": {"Vzz_1e21_V_per_m2": -0.76, "asymmetry": 0.0, "isotope": "55Mn", "quadrupole_coupling_size_MHz": 6.08, "highest_NQR_line_MHz": 1.82}, "Ir": {"Vzz_1e21_V_per_m2": 11.1, "asymmetry": 0.0, "Vzz_axis": "along c", "isotope": "191Ir", "quadrupole_coupling_size_MHz": 220, "highest_NQR_line_MHz": 110}, "Pd": {"Vzz_1e21_V_per_m2": 4.03, "asymmetry": 0.0, "isotope": "105Pd", "quadrupole_coupling_size_MHz": 64.3, "highest_NQR_line_MHz": 19.3}, "Al": {"Vzz_1e21_V_per_m2": -0.14, "asymmetry": 0.0, "isotope": "27Al", "quadrupole_coupling_size_MHz": 0.496, "highest_NQR_line_MHz": 0.149}}}, "ground_state": {"method": "r²SCAN", "program": "our DFT code", "energy_above_hull_meV_per_atom": 44, "magnetic_order": "antiferromagnetic"}, "notes_on_the_results": {"notes": ["By Löwdin's projections in our DFT code, Ir's d orbitals hold 8.26 electrons, and dxy + dx²−y² − (dxz + dyz)/2 − dz² is +0.01, with z along the axis of Vzz. These counts move charge from anions to cations, so they compare only between sites with like neighbours, and to about 0.03 electron. A positive imbalance makes Vzz more positive, but uneven p orbitals, which aren't counted, often outweigh it.", "The gradient at Pd is what is left of large parts that cancel. In our repeats of gradients over 0.3 × 10²¹ V/m² that passed our other checks, our DFT code's and VASP's sizes differed by over a quarter at 3 of 36 sites of Pd.", "The gradient at Ir is less sure than the known error says.", "At Mn, Pd and Al, a coarser mesh of k-points may change the gradient by up to a quarter, or by 0.04 × 10²¹ V/m² where it is small.", "The remaining notes are on the crystal's structure and ground state.", "The crystal's relaxation began in space group F-43m with 4 atoms in the primitive cell, and didn't keep that symmetry.", "Against the structure on which the magnetic orders were first compared, the lowest one's relaxation strains the crystal by up to 7.5%."]}, "run_times": {"this_property": ["Our DFT code, r²SCAN single point with electric field gradients (8 atoms, 3,528 k-points, spin-polarised): 1.8 min on 16 vCPUs (Intel Xeon).", "Our DFT code, r²SCAN single point with electric field gradients on a coarser k-mesh as a check (8 atoms, 1,620 k-points, spin-polarised): 2.8 min on 4 vCPUs (Intel Xeon).", "Our DFT code, r²SCAN single point (8 atoms, 720 k-points, spin-polarised): 26 s on 4 vCPUs (AMD EPYC).", "Together these used 42 vCPU-minutes."]}}